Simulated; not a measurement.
{"compound": "Zr(C6H10NO2)2(OtBu)2", "formula": "C20H38N2O6Zr", "g_per_mol": 493.8, "ligands_with_charges_guessed_from_their_bond_lengths": {"C6H10NO2": "CC([O-])=CC(=O)N(C)C, bound by 2 O in the start", "OtBu": "CC(C)(C)[O-], bound by 1 O in the start"}, "crystal": "This packing is hypothetical. The start is the measured structure of Ti(C6H10NO2)2(OtBu)2 (at 230 K, Gornshtein et al., 2007, doi:10.1021/om060723c; COD 4072500), with its Ti replaced by Zr. A real crystal of the compound, if there is one, may pack or join in another way, which would probably make it less volatile. As it's used here, it's in C2/c and is made of molecules, with 2 C20H38N2O6Zr in a primitive cell.", "method": "Plane-wave PAW DFT in VASP 6.6.1, at 520 eV, without spin–orbit coupling. rev-vdW-DF2 relaxed the crystal, with its cell and in its starting symmetry unless a mode at Γ proved clearly unstable, and the free molecule. r²SCAN-D4, r²SCAN+rVV10 and, in all but the dearest crystals, PBE0-D4 are single points on those structures. The compound is taken to stay this crystal and to evaporate whole: melting, other crystal forms, the loss of a ligand and decomposition weren't calculated, so a value doesn't show that it can be sublimed. Each molecule is in a cube that keeps it over 9 Å from its images, with a dipole correction. The crystal's k-mesh is 2×2×1 for its energies, in a primitive cell of 9.1×9.1×17.0 Å, and repeats over at least 10.5 Å for its relaxation. PBE0's exact exchange is cut off at 7 Å in both phases. No larger or smaller molecule was tried in the vapour. Every method shares rev-vdW-DF2's harmonic vibrations. The crystal has no thermal expansion or disorder, which overstates the entropy of sublimation and the pressure. The gas is ideal, with one conformer and any mirror image. Above its melting point the real pressure is the liquid's, which is lower. The vibrations come from finite differences, of 0.015 Å in the gas and 0.015 Å in the crystal, in a cell of 402 atoms at one k-point, with Phonopy and no dipole–dipole correction. Imaginary modes count as real, and none as under 8 cm⁻¹. By our own approximation, each group that can turn has a weak further spring, so that its entropy tends to a free rotor's and doesn't grow without limit.", "known_errors": ["In a check against measurements, rev-vdW-DF2 met our marks for enthalpies and temperatures, but missed our mark for changes between like compounds. They're mostly halides, carbonyls, cyclopentadienyls and β-diketonates, with no amide or alkoxide. Some vibrations, single points and gases' shapes were redone after its first scores.", "On 69 measured crystals the enthalpy's mean error was 13% in rev-vdW-DF2, 13% in r²SCAN-D4, 19% in r²SCAN+rVV10 and 11% in PBE0-D4, with biases of +8%, +3%, +17% and +3%. Part of that is the measurements', as two of one compound differ by 13% on average, in the 39 that have several. In rev-vdW-DF2 the change between 92 like pairs was off by 14 kJ/mol (81% of its mean size), with the right sign in 40 of the 53 changes of 10 kJ/mol or more.", "On 29, the kelvins at which a measured pressure is reached were off by 8%, 12%, 8% and 12%, in that order of methods, and the pressures by a mean 1.0, 1.6, 1.0 and 1.7 powers of ten. For the 16 metal-organics, hypothetical packings included, log10 of the calculated pressure over the measured one averaged +1.2, +1.9, +0.1 and +2.4, and 9 M(acac)3's entropies of sublimation were 12 to 20% too high, which r²SCAN+rVV10's high enthalpies offset.", "Hypothetical packings were off by 24% in 25 enthalpies and 15% in 6 temperatures, in rev-vdW-DF2. The worst temperature, ZrBr4's, was off by -44%.", "A second DFT program, our DFT code, repeated 44 early crystals' static energies on the same structures. It differed by a mean 1.5% in r²SCAN+rVV10, but was always lower in rev-vdW-DF2: by 4 to 7% for compounds with carbon, and by up to 18% for halides.", "In small crystals, 680 eV (six tested) or finer grids (five) moved the static energies by 0.6% at most. Another 3 Å on the least vacuum and the mesh's least repeat (eleven) moved them by up to 0.3%, or 2% in SbI3. A larger cell for the vibrations moved six crystals' entropies by up to 1.6%, and their lowest optical modes by up to 7%, but in 39 whose first cell had forces of over 0.04 eV/Å it moved the entropy by up to 6%, and in 17 of those a low mode by 10 to 58%. ", "For a random 30 early molecules of over 35 atoms, a longer search of the gas's shapes, from another seed, gained at most 0.6 kJ/mol (0.3% of the static energy). "], "spin": {"net_unpaired_electrons": "0", "about": "No other spin of the crystal's own molecule was calculated."}, "sublimation": [{"change": "Zr(C6H10NO2)2(OtBu)2, crystal → Zr(C6H10NO2)2(OtBu)2, gas", "static_energy_kJ_per_mol": {"rev-vdW-DF2": 156.0, "r²SCAN-D4": 142.8, "r²SCAN+rVV10": 163.3, "PBE0-D4": 135.7, "range": "27.6 kJ/mol, 18% of their mean size"}, "enthalpy_at_298_K_kJ_per_mol": {"rev-vdW-DF2": 150.9, "r²SCAN-D4": 137.6, "r²SCAN+rVV10": 158.1, "PBE0-D4": 130.5, "range": "27.6 kJ/mol, 19% of their mean size"}, "entropy_at_298_K_and_1_bar_J_per_mol_K": 322, "zero_point_change_kJ_per_mol": -6.1}], "vapour_pressure_over_the_crystal": {"°C": [25, 75, 125, 175], "log10_Pa": {"r²SCAN-D4": [-2.3, 1.2, 3.7, 5.7], "r²SCAN+rVV10": [-5.9, -1.9, 1.0, 3.3], "PBE0-D4": [-1.0, 2.2, 4.7, 6.5]}, "K_at_which_it_is_133_Pa_(1_Torr)": {"rev-vdW-DF2": 401, "r²SCAN-D4": 365, "r²SCAN+rVV10": 420, "PBE0-D4": 346, "range": "74 K, 19% of their mean size"}}, "parts_of_the_first_static_energy_kJ_per_mol": {"parting_the_rigid_molecules_in_rev-vdW-DF2": 165.8, "their_relaxing_in_the_gas_in_rev-vdW-DF2": -9.8, "the_D4_term_of_r²SCAN-D4": 87.9, "the_D4_term_of_PBE0-D4": 142.7}, "in_rev-vdW-DF2": {"mean_bonds_Å": {"relaxed_crystal": {"Zr–O": 2.099}, "gas": {"Zr–O": 2.101}}, "crystal": {"density_g_per_cm3": 1.309, "short_contacts_between_molecules_Å": {"H···H": 2.27, "O···C": 3.2, "C···H": 2.95, "Zr···C": 4.04}, "lowest_optical_modes_at_Γ_cm-1": "22 23 30 36 40 45 45 47 49 51 52 52", "space_group": "C2/c", "hall_symbol": "-C 2yc", "cell_Å_and_degrees": [9.592, 15.489, 16.995, 90.0, 97.017, 90.0], "fractional_sites": "Zr 0.5000 0.2939 0.7500; O 0.4159 0.1826 0.6784; O 0.3098 0.2690 0.7980; O 0.4275 0.3750 0.6653; N 0.3461 0.0440 0.6560; C 0.2343 0.1298 0.7498; C 0.3348 0.1204 0.6945; C 0.2249 0.2031 0.7957; C 0.6119 0.7107 0.8494; C 0.4634 0.0305 0.6103; C 0.2711 0.9663 0.6757; C 0.7203 0.8419 0.5762; C 0.8520 0.9818 0.5675; C 0.4602 0.3419 0.5306; C 0.8652 0.8851 0.5853; H 0.1611 0.0775 0.7569; H 0.5413 0.6547 0.8455; H 0.5487 0.7692 0.8338; H 0.6604 0.7187 0.9113; H 0.5025 0.0929 0.5920; H 0.4287 0.9907 0.5580; H 0.5505 0.9967 0.6464; H 0.2838 0.9164 0.6313; H 0.1580 0.9779 0.6752; H 0.3124 0.9401 0.7345; H 0.6544 0.8707 0.6181; H 0.7314 0.7725 0.5895; H 0.6667 0.8495 0.5155; H 0.9562 0.0127 0.5765; H 0.7845 0.0133 0.6070; H 0.8068 0.9930 0.5055; H 0.5651 0.3718 0.5384; H 0.4718 0.2727 0.5448; H 0.4155 0.3486 0.4679"}, "gas": {"Zr(C6H10NO2)2(OtBu)2": {"search": "The learned potential OrbMol-v2 relaxed 40 shaken starts, with any groups turned, and no other isomer tried. DFT relaxed the shape that it has in the crystal's start, and the potential's lowest. They ended within 0.3 kJ/mol.", "ligand_atoms_at_bonding_distance": "Zr has 6 O", "dipole_D": 8.58, "symmetry_within_0.3_Å": {"symmetry_number": 2, "is_chiral": true}, "lowest_modes_cm-1": "12 14 15 18 21 25 28 34 34 51 60 63", "structure_Å": "Zr 0.629 -0.208 0.623; O -0.278 1.534 -0.408; O -0.860 -1.158 -0.720; O -1.099 0.161 1.813; O 1.716 -0.365 -1.202; O 1.900 0.990 1.501; O 1.026 -1.958 1.399; N -1.847 2.673 -1.580; N -2.261 -1.314 -2.493; C -2.485 1.584 0.489; C 0.073 -0.786 -2.881; C -1.501 1.910 -0.498; C -1.010 -1.080 -1.991; C -2.215 0.783 1.593; C 1.360 -0.500 -2.441; C -3.268 0.580 2.651; C 2.474 -0.317 -3.439; C -0.827 3.118 -2.519; C -3.190 3.202 -1.758; C -3.337 -1.741 -1.609; C -2.537 -1.307 -3.920; C 1.485 3.214 2.286; C 3.679 2.040 2.703; C 3.056 2.757 0.366; C 1.084 -4.064 0.262; C 1.754 -3.837 2.683; C -0.660 -3.550 2.010; C 2.527 2.245 1.712; C 0.801 -3.346 1.588; H -3.474 2.030 0.430; H -0.080 -0.854 -3.954; H -4.200 1.117 2.430; H -2.874 0.919 3.622; H -3.480 -0.497 2.752; H 2.135 -0.434 -4.477; H 3.269 -1.050 -3.231; H 2.918 0.682 -3.309; H 0.096 2.562 -2.329; H -0.630 4.199 -2.407; H -1.163 2.929 -3.552; H -3.274 3.602 -2.776; H -3.416 4.017 -1.048; H -3.945 2.411 -1.639; H -3.022 -1.594 -0.571; H -3.581 -2.807 -1.768; H -4.241 -1.142 -1.806; H -3.625 -1.320 -4.064; H -2.112 -2.188 -4.433; H -2.141 -0.398 -4.395; H 1.081 2.815 3.229; H 0.653 3.332 1.574; H 1.928 4.204 2.482; H 4.402 1.319 2.293; H 3.291 1.638 3.651; H 4.201 2.988 2.907; H 3.761 2.028 -0.062; H 2.220 2.886 -0.339; H 3.573 3.723 0.485; H 2.122 -3.875 -0.053; H 0.410 -3.684 -0.521; H 0.938 -5.152 0.359; H 1.562 -3.291 3.620; H 2.797 -3.652 2.385; H 1.625 -4.915 2.869; H -0.866 -2.986 2.932; H -0.875 -4.616 2.190; H -1.332 -3.180 1.220"}}}, "doubts": ["Some of these results are doubtful; see the notes after them."], "notes_on_the_results": {"doubts": ["Free Zr(C6H10NO2)2(OtBu)2 has 2 modes under 15 cm⁻¹ in size. Unless it's only a group's turning, such a mode swings too far in the harmonic model, and each may overstate the pressure two to four times."]}, "run_times": ["r²SCAN single point on a molecule, to choose its spin, in VASP (67 atoms): 48 s on 32 vCPUs (AMD EPYC).", "rev-vdW-DF2 relaxation of a crystal and its cell in VASP (134 atoms): 2,233 s on 16 vCPUs (AMD EPYC).", "rev-vdW-DF2 force constants of a crystal by finite differences in VASP, 26 runs (402 atoms): 1,798 to 3,528 s each on 32 vCPUs (AMD EPYC, Intel Xeon).", "phonons and free energies from the force constants, in Phonopy (134 atoms): 4 s on 4 vCPUs (Intel Xeon).", "single points on a crystal, up to r²SCAN+rVV10, in VASP (134 atoms): 667 s on 16 vCPUs (AMD EPYC).", "single points on a crystal, up to PBE0, in VASP (134 atoms): 3,199 s on 16 vCPUs (AMD EPYC).", "rev-vdW-DF2 single point on a molecule in its crystal's shape, in VASP (67 atoms): 160 s on 32 vCPUs (Intel Xeon).", "a search of a molecule's shapes, with the learned potential OrbMol-v2 (67 atoms): 320 s on 8 vCPUs (Intel Xeon).", "rev-vdW-DF2 relaxation of a molecule in VASP, 2 runs (67 atoms): 1,669 to 2,505 s each on 32 vCPUs (AMD EPYC).", "rev-vdW-DF2 force constants of a molecule by finite differences in VASP, 8 runs (67 atoms): 1,219 to 1,983 s each on 32 vCPUs (AMD EPYC, Intel Xeon).", "single points on a molecule, up to r²SCAN+rVV10, in VASP (67 atoms): 363 s on 32 vCPUs (Intel Xeon).", "single points on a molecule, up to PBE0, in VASP (67 atoms): 791 s on 32 vCPUs (Intel Xeon)."]}